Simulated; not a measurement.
{"formula": "Ca3Mn2CmO8", "space_group": "P4mm", "property": "electric field gradients and quadrupole couplings", "method": {"name": "r²SCAN+U (U = 1.7 eV on Mn)", "program": "dft", "known_error": "In our tests on 74 crystals, none a known magnet or with a U, 83 quadrupole couplings lay typically 10% from the measured ones, but small ones can be far off, and in four salts with nearly degenerate d orbitals Fe's Mössbauer splittings were mostly 1.6 to 3 times too large."}, "notes": ["The gradients are for atoms at rest. Vzz is the tensor's principal value of largest size. A coupling is the size of eQVzz/h, for the isotope's tabulated quadrupole moment Q (Stone, IAEA, INDC(NDS)-0833, 2021). A site's number counts its element's sites in the structure's order.", "Spin–orbit coupling is left out, which can move the gradients at and beside Cm. In our tests it moved some heavy elements' by next to nothing, and Bi's in Bi₂Se₃ by over half.", "The gradients are those of the magnetic state, whose order, uneven filling of the orbitals or slight distortion can give a site a gradient or an asymmetry that the structure's symmetry forbids. Where it makes a site's atoms differ, the largest is given. An NQR line leaves out the hyperfine field of that order, which would split it.", "The remaining notes are on the crystal's structure and ground state.", "Nearly all the compounds of Cm from which the hull is built are copies of like elements' compounds, so a missing competing phase is likelier than usual.", "r²SCAN+U can choose the wrong magnetic order, or give one to a crystal that really has none."], "caution": "The crystal's structure or ground state is in some doubt; see the notes after the results.", "structure": {"cell": {"a": 3.795, "c": 11.766}, "sites": [["Ca", "1a", 0, 0, 0], ["Ca", "1a", 0, 0, 0.2754], ["Ca", "1b", 0.5, 0.5, 0.4851], ["Mn", "1a", 0, 0, 0.6297], ["Mn", "1b", 0.5, 0.5, 0.1367], ["Cm", "1b", 0.5, 0.5, 0.7783], ["O", "1a", 0, 0, 0.4692], ["O", "1a", 0, 0, 0.8027], ["O", "1b", 0.5, 0.5, 0.2985], ["O", "1b", 0.5, 0.5, 0.9666], ["O", "2c", 0.5, 0, 0.1336], ["O", "2c", 0.5, 0, 0.6389]], "relaxed_in": "r²SCAN+U (U = 1.7 eV on Mn)", "starting_structure": "a guess, made by putting other elements into another crystal's structure, with its cell estimated from like compounds, by learned potentials and a fit to DFT's volumes"}, "values": {"sites": {"Ca1": {"Vzz_1e21_V_per_m2": -2.36, "asymmetry": 0.0, "isotope": "43Ca", "quadrupole_coupling_size_MHz": 2.33, "highest_NQR_line_MHz": 0.499}, "Ca2": {"Vzz_1e21_V_per_m2": -2.48, "asymmetry": 0.0, "isotope": "43Ca", "quadrupole_coupling_size_MHz": 2.45, "highest_NQR_line_MHz": 0.524}, "Ca3": {"Vzz_1e21_V_per_m2": -3.25, "asymmetry": 0.0, "isotope": "43Ca", "quadrupole_coupling_size_MHz": 3.2, "highest_NQR_line_MHz": 0.686}, "Mn1": {"Vzz_1e21_V_per_m2": 3.91, "asymmetry": 0.0, "Vzz_axis": "along c (towards a neighbouring O)", "isotope": "55Mn", "quadrupole_coupling_size_MHz": 31.2, "highest_NQR_line_MHz": 9.35}, "Mn2": {"Vzz_1e21_V_per_m2": 3.64, "asymmetry": 0.0, "Vzz_axis": "along c (towards a neighbouring O)", "isotope": "55Mn", "quadrupole_coupling_size_MHz": 29.0, "highest_NQR_line_MHz": 8.7}, "Cm": {"Vzz_1e21_V_per_m2": null}, "O1": {"Vzz_1e21_V_per_m2": 4.7, "asymmetry": 0.0, "isotope": "17O", "quadrupole_coupling_size_MHz": 2.91, "highest_NQR_line_MHz": 0.872}, "O2": {"Vzz_1e21_V_per_m2": 1.65, "asymmetry": 0.0, "isotope": "17O", "quadrupole_coupling_size_MHz": 1.02, "highest_NQR_line_MHz": 0.306}, "O3": {"Vzz_1e21_V_per_m2": 4.99, "asymmetry": 0.0, "isotope": "17O", "quadrupole_coupling_size_MHz": 3.09, "highest_NQR_line_MHz": 0.927}, "O4": {"Vzz_1e21_V_per_m2": 3.18, "asymmetry": 0.0, "isotope": "17O", "quadrupole_coupling_size_MHz": 1.97, "highest_NQR_line_MHz": 0.591}, "O5": {"Vzz_1e21_V_per_m2": 9.09, "asymmetry": 0.14, "isotope": "17O", "quadrupole_coupling_size_MHz": 5.62, "highest_NQR_line_MHz": 1.68}, "O6": {"Vzz_1e21_V_per_m2": 6.74, "asymmetry": 0.11, "isotope": "17O", "quadrupole_coupling_size_MHz": 4.17, "highest_NQR_line_MHz": 1.25}}}, "ground_state": {"method": "r²SCAN+U", "program": "dft", "energy_above_hull_meV_per_atom": 27, "magnetic_order": "ferrimagnetic", "kind_of_order_is_decided_in_this_method": false}, "notes_on_the_results": {"notes": ["In 10²¹ V/m², Vzz comes out as −46.4 (asymmetry 0.00) at Cm. That isn't given as a value, since the f shell may be partly filled, and this calculation can't be relied on for which of its orbitals are filled.", "By Löwdin's projections, Mn1's d orbitals hold 5.06 electrons, and dxy + dx²−y² − (dxz + dyz)/2 − dz² is +0.11, with z along the axis of Vzz; Mn2's d orbitals hold 5.03 electrons, and dxy + dx²−y² − (dxz + dyz)/2 − dz² is +0.10, with z along the axis of Vzz. These counts move charge from anions to cations, so they compare only between sites with like neighbours, and to about 0.03 electron. A positive imbalance makes Vzz more positive, but uneven p orbitals, which aren't counted, often outweigh it.", "At Ca1, Ca2, Ca3, O1, O2, O3, O4, O5 and O6, a coarser mesh of k-points may change the gradient by up to a quarter, or by 0.04 × 10²¹ V/m² where it is small.", "The remaining notes are on the crystal's structure and ground state.", "The magnetic order is undecided, since the lowest states are too close to rank with confidence.", "The Mn ions lie on a symmetry axis and, by a rough count from the net moment, may have their d level partly filled, and no run started from a Jahn–Teller distortion that alternates from ion to ion. So r²SCAN+U could have missed a gap that needs such a distortion, or an order of the orbitals or charges.", "The electrons with a U may settle in several states, and this is the lowest that a search found in this cell.", "The crystal comes out as a metal with its U, which suits insulators: a U favours moments, and an order of charges or orbitals that would open a gap can be missed."]}, "run_times": {"this_property": ["r²SCAN+U single point with electric field gradients, 2 runs (14 atoms, spin-polarised): 44 s (486 k-points) and 1.7 min (1,152 k-points) on 16 vCPUs (Intel Xeon).", "r²SCAN+U single point (14 atoms, 648 k-points, spin-polarised): 37 s on 16 vCPUs (AMD EPYC).", "Together these used 48 vCPU-minutes."]}}